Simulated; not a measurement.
{"formula": "Li3TbHo2Se6", "space_group": "C2/m", "property": "relaxed structure and formation energy", "method": {"name": "r²SCAN", "program": "our DFT code", "known_error": "On compounds of trivalent lanthanides with 4f in the core in our tests, it missed measured volumes by 1.5% and five formation enthalpies by 0.1 eV per atom on average. Its competing phases and elements may have used any of our builds. Put on one zero, their energies agreed within 0.13 meV per atom in nine of ten, but about one magnetic run in fifty ended in another state."}, "notes": ["A learned potential took the relaxation's first steps, and DFT finished it. No distortion of lower symmetry was looked for, except any that an order of spins or orbitals brings, so the crystal may be unstable against one.", "The hull is built from a list of measured and predicted phases of these elements, in the same method. Most of those were relaxed by a learned potential and then loosely by DFT, which in a few left the potential's cell as it was.", "A label such as Li1 counts that element's sites, in the structure's order.", "The formation energy is relative to bcc Li, hcp Tb (taken without spin, though weak 5d moments would lower that metal by about 20 meV per atom in r²SCAN with 4f frozen), hcp Ho (taken without spin, though weak 5d moments would lower that metal by about 20 meV per atom in r²SCAN with 4f frozen) and trigonal Se.", "Our list of phases has no other structure of this formula, so none was compared.", "Tb and Ho are calculated as trivalent, with their 4f electrons held in the core, so those moments and levels are left out. Their PAW files are pslibrary's, regenerated with an added f projector that was set by agreement with VASP.", "Holding 4f in the core leaves false steps in formation energy from one lanthanide to the next. The energy above the hull mostly cancels these steps. A frozen 4f shell overstates the lanthanides' contraction. In our r²SCAN tests against measured cells, insulators' volumes were typically 2% too large with Pr or Nd and 1 to 2% too small with Dy to Tm, against 0.5% too large with Y, La or Lu.", "The gap in r²SCAN is typically 20 to 30% too narrow, by our tests."], "structure": {"cell": {"a": 7.011, "b": 12.145, "c": 6.895, "beta": 109.82}, "sites": [["Li", "2a", 0, 0, 0], ["Li", "4g", 0, 0.3328, 0], ["Tb", "2d", 0, 0.5, 0.5], ["Ho", "4h", 0, 0.1666, 0.5], ["Se", "4i", 0.2481, 0, 0.7513], ["Se", "8j", 0.2485, 0.1679, 0.2492]], "relaxed_in": "r²SCAN", "before_relaxation": {"source": "a calculated one from the Alexandria database", "space_group": "C2/m", "cell": {"a": 7.04, "b": 12.193, "c": 6.907, "beta": 109.87}, "sites": [["Li", "2a", 0, 0, 0], ["Li", "4g", 0, 0.3332, 0], ["Tb", "2d", 0, 0.5, 0.5], ["Ho", "4h", 0, 0.1667, 0.5], ["Se", "4i", 0.2489, 0, 0.7531], ["Se", "8j", 0.248, 0.1677, 0.2473]]}}, "values": {"formation_energy_eV_per_atom": -1.963, "energy_above_hull_meV_per_atom": 0, "band_gap_eV": 1.97, "gap_is_direct": false, "least_direct_gap_eV": 2.53, "density_g_per_cm3": 5.91, "volume_Å3_per_atom": 23.01, "magnetic_order_without_4f_moments": "none", "dimensions_of_bonding": 3, "is_polar": false, "nearest_neighbours_Å": {"Li–Se": 2.82, "Ho–Se": 2.84, "Tb–Se": 2.86}, "neighbours": {"Li1": "6 Se (2 at 2.83 and 4 at 2.85 Å) [LiSe₆ octahedron]", "Li2": "6 Se (2 at 2.82 and 4 at 2.85 Å) [LiSe₆ octahedron]", "Tb": "6 Se at 2.86 Å [TbSe₆ octahedron]", "Ho": "6 Se at 2.84 Å [HoSe₆ octahedron]", "Se1": "3 Li (1 at 2.83 and 2 at 2.85 Å), 2 Ho at 2.84 Å and 1 Tb at 2.86 Å", "Se2": "3 Li (1 at 2.82 and 2 at 2.85 Å), 2 Ho at 2.84 Å and 1 Tb at 2.86 Å"}, "shortest_distances_of_other_pairs_Å": {"Li–Ho": 3.99, "Li–Tb": 4.0}, "lowest_mixture_of_other_formulas": [{"formula": "LiHoSe2", "space_group": "R-3m", "share_of_atoms": 0.667, "formation_energy_eV_per_atom": -1.963, "structure_is_from": "the Materials Project"}, {"formula": "LiTbSe2", "space_group": "R-3m", "share_of_atoms": 0.333, "formation_energy_eV_per_atom": -1.961, "structure_is_from": "the Materials Project"}], "energy_above_that_mixture_meV_per_atom": 0}, "notes_on_the_results": {"notes": ["Through its 6 Se, each Li shares edges with 6 Li, 2 Tb and 4 Ho, and corners with 2 Tb and 4 Ho. Through its 6 Se, Tb shares edges with 6 Li and 6 Ho, and corners with 6 Li. Through its 6 Se, Ho shares edges with 6 Li, 3 Tb and 3 Ho, and corners with 6 Li.", "No moments survive from a start with parallel spins.", "The band gap is indirect, from a point near k = (0.12, 0.15, −0.03) to the zone-boundary point k = (0.5, 0.5, −0.5). The least direct gap lies at a point near k = (0.01, 0.75, 0). Here k is in the reciprocal axes of the conventional cell."]}, "run_times": {"relaxation_and_ground_state": ["The learned potential PET-OMat, first guess at the structure, which DFT may not use (12 atoms): 12 s on 4 vCPUs (Intel Xeon).", "Our DFT code, r²SCAN single point, 2 runs (12 atoms): 35 s (36 k-points, spin-polarised) and 53 s (135 k-points) on 4 vCPUs (Intel Xeon).", "Our DFT code, r²SCAN relaxation (12 atoms, 36 k-points, 5 steps): 43 s on 4 vCPUs (Intel Xeon).", "Our DFT code, r²SCAN single point with band energies (12 atoms, 36 k-points, bands at 65 k-points): 13 s on 16 vCPUs (Intel Xeon).", "Our DFT code, r²SCAN single point with band energies, 3 runs (12 atoms, 36 k-points): from 17 s (bands at 15 k-points) to 35 s (bands at 41 k-points) on 4 vCPUs (Intel Xeon), summing to 86 s.", "Together these used 19 vCPU-minutes."]}}